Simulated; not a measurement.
{"formula": "Ca3N2", "space_group": "R-3c", "property": "lattice thermal conductivity", "of": {"temperature_K": 600}, "method": {"name": "the phonons' Boltzmann equation with three-phonon, four-phonon and isotope scattering, and wave-like tunnelling between branches, on forces from r²SCAN", "program": "The DFT code, phono3py 4.13 and FourPhonon 1.3, with our own scripts for the force constants", "known_error": "In our test of r²SCAN near 300 K on 7 crystals with such strongly damped phonons, it was typically a factor of 1.4 from the measured value, and mostly too low."}, "notes": ["The conductivity is a mean over directions, for the perfect lattice as it is at 0 K, whether or not that survives to this temperature.", "The force constants were fitted to the forces in 96 randomly displaced supercells, with Born charges found by perturbation theory with r²SCAN.", "The strongest bonds set the cubic forces' share, which says little of a loosely held atom.", "The carriers' medians are weighted by the heat that each mode carries, and that of the free path needn't be the product of the other two. These medians follow whichever modes still carry the heat, so more scattering can raise them.", "Branches are counted from the lowest at each wavevector.", "The phonons' mesh has 1,089 wavevectors, and a listed mode's share of the heat is that of all its equivalent wavevectors together. The modes nearest Γ also stand for the longer waves that the mesh misses, so their shares, and those of the lowest frequencies, depend on the mesh.", "Tunnelling between branches is in the conductivity, and is left out of the shares of the heat and of the medians.", "The grains' walls are taken to scatter every phonon. The values by axis within one grain have the bulk crystal's tunnelling.", "Wavevectors q are in the reciprocal axes of the conventional cell.", "The remaining notes are on the crystal's structure and ground state.", "A real form can lie above another if it is made at high pressure or temperature. DFT can also misrank two forms, as r²SCAN puts rutile above anatase, and hcp Co above bcc.", "The gap in r²SCAN is typically 20 to 30% too narrow, by our tests."], "caution": "Some of these results are doubtful; see the notes after them.", "values": {"conductivity_W_per_m_K": 3.8, "conductivity_by_axis_W_per_m_K": {"a": 3.6, "b": 3.6, "c": 4.2}, "isotopically_pure_conductivity_W_per_m_K": 3.8, "conductivity_in_100_nm_grains_W_per_m_K": 3.1, "conductivity_by_axis_within_one_100_nm_grain_W_per_m_K": {"a": 2.9, "b": 2.9, "c": 3.4}, "frequency_below_which_heat_is_carried_in_100_nm_grains_cm-1": {"50%": 96, "90%": 261}, "percent_of_heat_by_the_lowest_three_branches_in_100_nm_grains": 63, "lattice_thermal_diffusivity_mm2_per_s": 1.7, "isochoric_heat_capacity_MJ_per_m3_K": 2.2, "heat_carriers": {"median_free_path_nm": 15, "median_speed_km_per_s": 3.5, "median_lifetime_ps": 3.6, "percent_of_heat_capacity_that_carries_half_the_heat": 1.1}, "frequency_below_which_heat_is_carried_cm-1": {"50%": 81, "90%": 245}, "percent_of_heat_by_frequency_cm-1": {"0 to 50": 29, "50 to 100": 32, "100 to 150": 13, "150 to 200": 6, "200 to 250": 11, "250 to 300": 4, "300 to 350": 1, "over 350": 4}, "percent_of_heat_by_branch": {"1": 20, "2": 25, "3": 26, "4": 2, "5": 1, "6": 2, "7 to 30": 25}, "modes_that_carry_the_most_heat": [{"branch": 3, "at": "q = (1/11, 0, 0)", "equivalent_wavevectors": 6, "frequency_cm-1": 41, "speed_km_per_s": 7.1, "lifetime_ps": 18, "percent_of_heat": 5.9}, {"branch": 1, "at": "q = (1/11, 0, 0)", "equivalent_wavevectors": 6, "frequency_cm-1": 22, "speed_km_per_s": 3.9, "lifetime_ps": 38, "percent_of_heat": 3.6}, {"branch": 2, "at": "q = (1/11, 0, 1/3)", "equivalent_wavevectors": 6, "frequency_cm-1": 36, "speed_km_per_s": 4.0, "lifetime_ps": 31, "percent_of_heat": 3.2}, {"branch": 3, "at": "q = (0, 0, 1/3)", "equivalent_wavevectors": 2, "frequency_cm-1": 45, "speed_km_per_s": 6.6, "lifetime_ps": 22, "percent_of_heat": 2.8}, {"branch": 1, "at": "q = (0, 1/11, 1/3)", "equivalent_wavevectors": 6, "frequency_cm-1": 35, "speed_km_per_s": 3.9, "lifetime_ps": 25, "percent_of_heat": 2.4}, {"branch": 2, "at": "q = (1/11, 0, 0)", "equivalent_wavevectors": 6, "frequency_cm-1": 22, "speed_km_per_s": 3.9, "lifetime_ps": 24, "percent_of_heat": 2.2}, {"branch": 3, "at": "q = (1/11, 0, 1/3)", "equivalent_wavevectors": 6, "frequency_cm-1": 60, "speed_km_per_s": 6.6, "lifetime_ps": 6.8, "percent_of_heat": 1.9}, {"branch": 3, "at": "q = (0, 1/11, 1/3)", "equivalent_wavevectors": 6, "frequency_cm-1": 58, "speed_km_per_s": 6.3, "lifetime_ps": 7.1, "percent_of_heat": 1.8}], "heat_capacity_weighted_anharmonic_linewidth_percent_of_frequency": 4.4, "cubic_forces_at_classical_thermal_displacements_percent_of_harmonic": 23, "four_phonon_percent_of_heat_carrying_phonons_scattering": 7, "tunnelling_percent_of_conductivity": 14}, "structure": {"cell": {"a": 6.162, "c": 16.507}, "sites": [["Ca", "18e", 0.2991, 0, 0.25], ["N", "12c", 0, 0, 0.1461]], "relaxed_in": "r²SCAN", "starting_structure": "a calculated one from the Materials Project"}, "ground_state": {"method": "r²SCAN", "program": "dft", "energy_above_hull_meV_per_atom": 17, "magnetic_order": "none"}, "notes_on_the_results": {"notes": ["The conductivity would be 7% higher without four-phonon scattering, and unchanged in the relaxation-time approximation.", "Our own correction for the longest sound waves, which phono3py's mesh samples poorly, gives 10% of the conductivity.", "Tunnelling isn't calculated again for the mean values without four-phonon scattering, with one isotope of each element and in grains, but is held at 0.55 W/(m K).", "By the fitted force constants, the lowest optical mode at Γ is 148 cm⁻¹, with 100% of its kinetic energy on Ca; and the lowest mode of the waves that double the cell, at q = (0, 1/2, 1), is 91 cm⁻¹, with 89% of its kinetic energy on Ca and 11% on N.", "At 600 K its phonons are strongly damped. Heat then also shifts their frequencies, which is left out, and can change the value by a third or more.", "A separate calculation of its harmonic spectrum, by frozen waves, found no imaginary mode at its own wavevectors.", "The remaining notes are on the crystal's structure and ground state.", "The crystal lies 17 meV per atom above another structure of this formula, one from the Materials Project in space group Ia-3."]}, "run_times": {"this_property": ["Drawing of randomly displaced supercells: 1 s on 4 vCPUs (Intel Xeon).", "r²SCAN single point, 76 runs: from 10 s (50 atoms, 6 k-points) to 36 s (50 atoms, 3×3×3 k-mesh) on 16 vCPUs (AMD EPYC), summing to 18 min.", "r²SCAN single point, 24 runs: from 13 s (30 atoms, 12 k-points) to 28 s (40 atoms, 9 k-points) on 4 vCPUs (AMD EPYC), summing to 8.5 min.", "r²SCAN DFPT permittivity and Born charges with their ground state (10 atoms, 5×5×5 k-mesh, further k-points of its own for the field's response): 15 s on 16 vCPUs (AMD EPYC).", "phono3py and FourPhonon, phonon Boltzmann transport with three-phonon scattering and randomly sampled four-phonon processes, after a fit of force constants to given forces (10 atoms, 1,089 three-phonon q-points): 4.6 min on 16 vCPUs (AMD EPYC).", "Together these used 6.5 vCPU-hours."]}}